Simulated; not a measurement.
{"formula": "Cs2LaCeS4", "space_group": "P-3m1", "property": "band gap", "method": {"name": "HSE06, without phonons or spin–orbit coupling", "program": "dft", "known_error": "We have no test on such magnets, and in our tests on 44 magnetic insulators of 3d metals HSE06 missed the measured gap by 0.7 eV on average."}, "notes": ["The remaining notes are on the crystal's structure and ground state.", "r²SCAN leaves the 4f electron of trivalent Ce at the Fermi level, which can make an insulator a metal. A partly filled 4f shell has several states in r²SCAN, and a calculation can end in one that is up to 0.1 eV per atom above the lowest.", "r²SCAN+rVV10 can choose the wrong magnetic order, or give one to a crystal that really has none."], "caution": "The crystal's structure or ground state is in some doubt; see the notes after the results.", "structure": {"cell": {"a": 4.281, "c": 16.034}, "sites": [["Cs", "2d", "1/3", "2/3", 0.2512], ["La", "1a", 0, 0, 0], ["Ce", "1b", 0, 0, 0.5], ["S", "2d", "1/3", "2/3", 0.5932], ["S", "2d", "1/3", "2/3", 0.9043]], "relaxed_in": "r²SCAN+rVV10", "starting_structure": "a calculated one from the Open Quantum Materials Database"}, "values": {"band_gap_eV": 2.92, "gap_type": "direct", "valence_top_at": "M", "conduction_bottom_at": "M", "least_direct_gap_eV": 2.92}, "ground_state": {"method": "r²SCAN+rVV10", "program": "dft", "energy_above_hull_meV_per_atom": 1, "band_gap_eV": 0.74, "magnetic_order": "ferromagnetic", "kind_of_order_is_decided_in_this_method": false}, "notes_on_the_results": {"notes": ["Both edges belong to the majority spin.", "The valence bands are as high at K, to within 0.01 eV.", "The remaining notes are on the crystal's structure and ground state.", "The magnetic order is undecided, since the lowest states are too close to rank with confidence."]}, "run_times": {"this_property": ["HSE06 single point with band energies (8 atoms, 36 k-points, bands at 5 k-points, spin-polarised): 2.4 min on 16 vCPUs (AMD EPYC)."]}}